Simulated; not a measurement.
{"formula": "Ba2NpPuO6", "space_group": "Fm-3m", "property": "a calculation that gave no result", "of": {"calculation": "relaxation and ground state"}, "method": {"name": "r²SCAN", "program": "dft"}, "structure": {"left_out_as_possibly_compressed": true, "relaxed_in": null, "starting_structure": "a calculated one from the Alexandria database"}, "notes_on_the_results": {"notes": ["The electrons settled in another state when the bands were calculated."]}, "run_times": {"relaxation_and_ground_state": ["The learned potential PET-OMat, first guess at the structure, which DFT may not use (10 atoms): 10 s on 4 vCPUs (Intel Xeon).", "r²SCAN single point, 15 runs (10 atoms, spin-polarised): from 9 s (4×4×4 k-mesh) to 1.9 min (6×6×6 k-mesh) on 4 vCPUs, summing to 9.9 min.", "r²SCAN single point, 8 runs (spin-polarised): from 17 s (20 atoms, 108 k-points, light settings) to 94 s (20 atoms, 108 k-points) on 16 vCPUs, summing to 5.9 min.", "r²SCAN relaxation, 6 runs (spin-polarised): from 15 s (10 atoms, 6×6×6 k-mesh, 5 steps) to 5.3 min (40 atoms, 32 k-points, 9 steps) on 16 vCPUs, summing to 11 min.", "r²SCAN single point with band energies, 5 runs (20 atoms, 64 k-points, bands at 61 k-points, spin-polarised): 26 to 57 s each on 16 vCPUs (Intel Xeon), summing to 3.4 min.", "Together these used 6.1 vCPU-hours."]}}